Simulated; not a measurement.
{"fragment": "Si2Cl6", "formula": "Si2Cl6", "covered_by": "Br*, 8 in the cell, or 5.9 a nm²", "face": "Mo₃Si(110)", "about": "Part of a network of reactions for the thermal atomic layer deposition of Mo3Si on itself. The slab was cut from the crystal at rev-vdW-DF2's lattice (a = 4.891 Å), and is 6.7 Å thick, with its lowest 44% of atoms held and Si outermost. In rev-vdW-DF2 it had the lowest surface energy of 15 endings of 5 low-index faces that aren't polar, each in its smallest cell, at chemical potentials midway between those of the film's equilibria with its two neighbouring solids. In rev-vdW-DF2's tests of this slab with Cl, CO and an adatom, a finer k-mesh than the energies' moved an energy of adsorption by up to 0.008 eV (0.5%), a wider cell (where the site was the same) by 0.005 eV (0.3%), and more held layers by 0.05 eV (3.1%), where the percentages are of those energies' mean size.", "method": "Plane-wave PAW DFT in our DFT code. rev-vdW-DF2 made the structures and vibrations, from starts that learned potentials proposed, and r²SCAN+rVV10, optB88-vdW and RPBE are single points on those structures. optB88-vdW is close kin to rev-vdW-DF2, so their agreement shows little. RPBE has no dispersion, so it binds large fragments too weakly, to the slab and to each other. A star marks what is adsorbed. Energies are electronic, with no zero-point energy unless they say so. PET-MAD ran with D3 dispersion. The slab is Mo48Si24, with its lowest 32 atoms held, in a cell of 1.35 nm² by 27.5 Å, with a dipole correction. Its k-mesh is 2×2 shifted for structures and 3×3 shifted for energies, which are extrapolated from a Gaussian smearing of 0.2 eV. Each energy had a search for lower electronic states. rev-vdW-DF2's also tested for a magnet, and the other methods have spin only where it found one. In a bond or a structure the slab's atoms are marked (s) and the layer's (l), and z is from the slab's highest atom under the layer alone. Atoms count as bonded within 1.22 times the sum of their covalent radii plus 0.1 Å, and hollows of different stacking aren't told apart. Wavenumbers are with the slab held still, so by the reduced mass the stretch of a bond to one of its atoms is too low, by up to about half where that atom is much the lighter. The layer is held still too, so the stretch of a heavy atom's bond to one of its light atoms can be several times too low. The layer's copies are spectators, and whatever the equation names is added to them. Every structure has that same count, which stay whole on the slab but are arranged anew, and its energy is taken against the layer alone, as its own search arranged it, which needn't be the lowest way. What is added can squeeze the spectators into the rest of a small cell, which can cost more than on a wide face at this coverage. Only a metal atom that is added, bare or in a complex, may bond to spectators, and not if one of its ligands is their like. Any other bond to one counts as another species, and so as another step. Whether such a layer would form, or last at a process's temperature, isn't tested here.", "the_layer_alone_in_rev-vdW-DF2": {"copies_by_their_bonds": {"Br to 1 Mo and 1 Si": 8}}, "known_errors": ["Against 9 binding energies of H, O and small molecules on Ru, Rh and Ir, derived from measurements, the mean absolute error was 0.33 eV (29% of the mean size) in rev-vdW-DF2, 0.49 (43%) in r²SCAN+rVV10, 0.33 (29%) in optB88-vdW and 0.29 (25%) in RPBE. In rev-vdW-DF2, all of them were too strong. RPBE's error is mostly that of NH₃ and two alkanes, which it binds too weakly or not at all. In rev-vdW-DF2, 7 differences between them of over 0.2 eV (0.61 on average) were 25% off, and 100% had the right sign. So rev-vdW-DF2 missed our pass mark (0.2 eV and 25%, with differences under 50% off and 85% right in sign). Trends between faces are barely tested. No measured case had a halogen, a precursor or a large ligand, or was on Mo or a compound.", "That check is of clean faces. Among spectators only two values were checked, water's binding among O on Ru and CO's barrier to burning among O on Rh (with 0.44 of a layer, against the measured 0.5), and the mean absolute error was 0.18 eV (20% of the mean size) in rev-vdW-DF2, 0.33 (37%) in r²SCAN+rVV10, 0.18 (21%) in optB88-vdW and 0.27 (30%) in RPBE. These are too few for a pass.", "A lower arrangement may exist. A fragment that is no step's reactant has seldom had such a start.", "Of 161 random states and tops on covered faces, a search twice as long from another seed found one lower by over 0.1 eV for 29 (18%), by 1.12 eV at most, and only a higher one for 25. It found one for 1 of the 2 that had none.", "In 14 random cases with no spin in the narrower cells, VASP's r²SCAN+rVV10 gave the saddles' heights over their two ends within 0.008 eV of this program's on average (1.0% of their mean size), and 0.04 eV at worst."], "search": "The learned potential PET-MAD relaxed 56 starts, and then 32 changes to the lowest. The starts brought the free molecule down onto the layer or into a hole in it, or took its poses from the clean face, so a lower form may lie behind a barrier. Another learned potential relaxed the lowest again. DFT relaxed 3 of the proposed structures.", "reaction": "Si2Cl6(g) → Si2Cl6*", "its_energy_eV": {"covered": {"rev-vdW-DF2": -0.4, "r²SCAN+rVV10": -0.47, "optB88-vdW": -0.59, "RPBE": 0.37, "range": "0.96 eV, 210% of their mean size (0.19 eV without RPBE)", "signs": "differ, but only by RPBE's"}, "clean": {"rev-vdW-DF2": -0.66, "r²SCAN+rVV10": -0.71, "optB88-vdW": -0.74, "RPBE": 0.93}}, "rise_from_the_clean_face_eV": {"rev-vdW-DF2": 0.25, "r²SCAN+rVV10": 0.24, "optB88-vdW": 0.15, "RPBE": -0.56, "range": "0.81 eV, 270% of their mean size (0.10 eV without RPBE)", "signs": "differ, but only by RPBE's"}, "in_rev-vdW-DF2": {"bonded": "it lies clear of the slab", "bonded_on_the_clean_face": "Cl to 1 Mo (×3)", "bonds_to_the_slab_Å": "none, and the nearest contact is 4.71 Å", "own_bonds_Å": {"Cl1–Si2": 2.05, "Si2–Cl3": 2.05, "Si2–Cl4": 2.05, "Si2–Si5": 2.37, "Si5–Cl6": 2.05, "Si5–Cl7": 2.05, "Si5–Cl8": 2.05}, "bader_charge_e": -0.02, "bader_charges_e": {"Cl1": -0.72, "Si2": 2.15, "Cl3": -0.72, "Cl4": -0.72, "Si5": 2.15, "Cl6": -0.72, "Cl7": -0.72, "Cl8": -0.72}, "work_function_eV": {"the_layer_alone": 5.07, "with_it": 5.08}, "wavenumbers_cm-1": "8 15 19 27 29 31 37 79 80 114 116 129 164 167 197 199 227 327 432 562 562 570 580 583", "to_the_nearest_spectators_Å": ["Cl6–Br(l) 3.65", "Cl1–Br(l) 3.67", "Cl6–Br(l) 3.68"], "structure_Å": "Cl1 0.00 0.00 4.69; Si2 1.07 -1.40 5.75; Cl3 0.45 -1.35 7.70; Cl4 0.70 -3.26 4.98; Si5 3.38 -0.90 5.64; Cl6 4.38 -2.35 4.58; Cl7 3.67 0.92 4.74; Cl8 4.15 -0.84 7.54; Br(l) 2.09 -1.37 1.90; Br(l) -1.93 1.45 1.93; Br(l) 6.09 -4.23 1.93"}, "notes": ["Si2Cl6* is bound differently on the clean face (Cl to 1 Mo (×3)), so the two faces' values are of unlike states."], "run_times": ["a search for a fragment's layers with the learned potential PET-MAD (92 atoms): 2,892 s on 16 vCPUs (AMD EPYC).", "anneals by molecular dynamics, and relaxations with a learned potential, and not DFT (80 atoms): 77 s on one shared H100.", "relaxations with a learned potential, and not DFT, 2 runs (80 to 88 atoms): 1 to 3 s each on one shared H100.", "rev-vdW-DF2 relaxation of a slab in our DFT code, 7 runs (80 to 88 atoms): 72 to 500 s each on 16 vCPUs (AMD EPYC, Intel Xeon).", "rev-vdW-DF2 single point on a slab in our DFT code, with a search for lower electronic states, 4 runs (80 to 88 atoms): 42 to 423 s each on 16 vCPUs (AMD EPYC, Intel Xeon).", "a search for a fragment's poses with the learned potential PET-MAD (80 atoms): 651 s on 16 vCPUs (AMD EPYC).", "a search for a fragment's poses among spectators with the learned potential PET-MAD (88 atoms): 297 s on 16 vCPUs (AMD EPYC).", "r²SCAN+rVV10 single point on a slab in our DFT code, with a search for lower electronic states, 2 runs (80 to 88 atoms): 142 to 159 s each on 16 vCPUs (AMD EPYC).", "optB88-vdW single point on a slab in our DFT code, with a search for lower electronic states, 2 runs (80 to 88 atoms): 44 to 87 s each on 16 vCPUs (AMD EPYC, Intel Xeon).", "RPBE single point on a slab in our DFT code, with a search for lower electronic states, 2 runs (80 to 88 atoms): 55 to 124 s each on 16 vCPUs (AMD EPYC, Intel Xeon).", "rev-vdW-DF2 force constants of an adsorbate by finite differences in our DFT code, 2 runs (88 atoms): 407 to 495 s each on 16 vCPUs (AMD EPYC)."]}